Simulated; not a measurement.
{"material": "amorphous Ca₆₈Zr₂₀B₇P₅", "nominal_atomic_percent": {"B": 7.0, "Ca": 68.0, "P": 5.0, "Zr": 20.0}, "how_its_cells_were_made": "The learned potential PET-MAD-S 1.6 cooled 6 melts of about 100 atoms (starting temperature 3700 to 4300 K) at 100 to 120 K/ps, with its pressure corrected to DFT's, to 45% of their starting temperature, and then to 300 K in a few ps. VASP, in r²SCAN at one k-point, without spin, then relaxed each glass's atoms and volume at 0 K. So fast a quench leaves more disorder than a real glass has, and the composition may really crystallise or unmix.", "caution": "Some of these results are doubtful; see the notes after them.", "cell": "Number 5 of 6. One cell's values scatter about the glass's.", "atoms_in_the_cell": {"B": 7, "Ca": 68, "P": 5, "Zr": 20}, "structure": {"method": "A learned potential's quench, relaxed in r²SCAN by VASP.", "cubic_cell_side_angstrom": 15.094, "positions_angstrom": {"B": [[5.13, 7.09, 11.12], [0.12, 10.22, 12.05], [7.05, 9.16, 8.44], [6.4, 6.99, 12.34], [2.04, 7.13, 10.74], [3.46, 7.06, 11.76], [2.07, 9.39, 8.06]], "Ca": [[6.79, 0.08, 13.42], [4.08, 14.31, 2.75], [0.81, 1.34, 4.0], [5.47, 11.18, 0.48], [1.77, 12.62, 5.21], [10.66, 2.04, 14.7], [10.73, 6.4, 0.62], [10.78, 1.07, 8.11], [9.54, 13.05, 6.55], [13.05, 3.27, 5.98], [11.87, 4.8, 9.45], [12.07, 8.92, 9.94], [11.23, 0.68, 3.24], [8.91, 9.29, 2.82], [7.47, 1.16, 1.78], [13.32, 13.94, 5.72], [13.99, 9.84, 3.8], [0.22, 0.1, 8.47], [12.88, 1.37, 11.43], [14.07, 7.06, 7.32], [5.39, 12.87, 6.26], [3.91, 6.55, 4.97], [6.2, 5.25, 2.09], [2.84, 13.38, 14.48], [7.59, 12.85, 3.48], [13.25, 3.9, 2.13], [12.09, 10.02, 0.38], [7.37, 7.97, 14.61], [9.42, 3.97, 3.26], [2.29, 11.94, 8.64], [9.74, 6.48, 12.06], [3.58, 0.68, 7.23], [10.88, 9.84, 6.28], [5.18, 9.8, 3.84], [4.56, 2.68, 3.98], [8.99, 4.15, 7.04], [0.35, 6.33, 4.21], [3.99, 14.07, 10.83], [7.66, 4.09, 13.99], [6.54, 11.74, 12.15], [11.24, 12.17, 3.19], [9.01, 12.63, 0.14], [5.5, 3.91, 7.44], [2.08, 4.35, 1.75], [7.35, 14.42, 9.17], [12.38, 12.81, 9.34], [5.54, 2.44, 10.7], [1.9, 3.88, 6.59], [9.16, 2.59, 10.94], [11.55, 6.74, 4.43], [1.6, 5.19, 13.1], [7.46, 6.89, 5.28], [3.56, 7.6, 0.75], [2.19, 1.95, 11.74], [14.83, 13.32, 2.06], [14.75, 7.35, 0.65], [0.19, 13.8, 12.13], [13.1, 4.76, 13.16], [4.21, 2.22, 14.95], [2.08, 10.46, 2.17], [12.46, 13.76, 14.57], [9.08, 7.47, 8.45], [7.48, 1.21, 5.7], [10.02, 13.81, 11.76], [0.05, 1.56, 14.96], [9.93, 10.11, 12.55], [14.42, 10.75, 7.37], [0.27, 3.59, 9.47]], "P": [[6.98, 4.02, 4.77], [7.63, 2.12, 8.5], [2.88, 10.24, 14.45], [3.09, 2.76, 9.09], [15.03, 11.57, 10.39]], "Zr": [[1.75, 9.12, 5.82], [5.73, 11.03, 9.09], [8.69, 10.8, 9.14], [13.13, 11.34, 12.25], [7.41, 10.25, 6.49], [14.85, 6.47, 10.68], [3.64, 8.94, 10.14], [2.21, 7.03, 8.15], [6.84, 5.51, 10.5], [7.1, 8.67, 10.82], [4.73, 8.77, 12.95], [4.8, 5.48, 12.99], [3.61, 5.3, 10.12], [5.57, 7.21, 8.51], [0.19, 10.74, 14.37], [2.32, 11.17, 11.97], [4.36, 9.56, 7.03], [13.69, 8.49, 12.79], [1.63, 8.42, 12.77], [0.54, 9.05, 9.94]]}}, "density": {"method": "The volume that VASP's r²SCAN gave after the learned potential's quench.", "known_error": "Against 31 measured amorphous metals it was 3% high on average, and its root-mean-square error in a change was 9%.", "g_per_cm3": 2.31}, "resistivity": {"method": "Calculated by the Kubo–Greenwood formula, in r²SCAN without spin, by our plane-wave PAW DFT code, at 500 eV on a shifted 3×3×3 mesh. The formula's delta function is broadened to a half-width of 0.1 eV at 1/e of its height. The conductivity is averaged over the axes. The structure is VASP's relaxed one, with no thermal motion, so the temperature enters only by the Fermi function. Spin–orbit coupling, localisation beyond the cell, and a real sample's impurities, voids and surfaces are left out.", "known_error": "It narrowly missed our bar on 93 measured amorphous metals with under 40% of Mn, Fe and Co. It was about 10% low on average, and the root-mean-square error of the logarithm was 26% (32% among films), against 53% for one constant. By a split made afterwards, the 71 that are based on transition metals give 21% against 28%, with 83% of clearly different pairs in the right order, where our bar is 85%. All ten that measure over 300 µΩ cm came out at 0.4 to 0.7 of that. Only one of the 93 held nitrogen, and none was a boride or phosphide of an early transition metal.", "cautions": ["Some of these results are doubtful; see the notes after them."], "at_300_k_microohm_cm": 148.0, "at_other_broadenings_microohm_cm": {"0.05 eV": 156.0, "0.2 eV": 150.0, "0.4 eV": 176.0}, "notes_on_the_results": {"cautions": ["In this cell, the program found no broadening at which the conductivity is level at 300 K.", "Among the checked alloys that were calculated at 100 to 200 µΩ cm, one constant did as well as this method (22%), so a small difference from another such alloy may not be real."]}}, "density_of_states": {"method": "Our sums over the same levels, in r²SCAN without spin, by our plane-wave PAW DFT code, each broadened by exp(−x²/s²) with s = 0.15 eV, and counting both spins.", "known_error": "It wasn't checked against measurements. A measured Sommerfeld coefficient is larger than the bare one, by the electrons' coupling to vibrations and spins.", "at_the_fermi_level_per_ev_and_atom": 0.98}, "notes_on_the_results": {"caution": ["Some or all of this alloy's cells have partly unmixed, into domains about as wide as a cell. So the values can depend on the cell's size, and needn't be a uniform glass's."]}, "run_times": ["r²SCAN ground state and Kubo–Greenwood sums in our DFT code (100 atoms): 603 s on 16 vCPUs (AMD EPYC)."]}